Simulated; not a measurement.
{"formula": "VO2Te", "space_group": "C2/m", "property": "plasma frequency and Fermi velocity", "method": {"name": "r²SCAN+U (U = 1 eV on V)", "program": "The DFT code and BoltzTraP2 26.3.1", "known_error": "In our tests on 28 metals, its plasma frequencies missed the measured ones by 13% in the median and were mostly too high, most of all in the magnets Fe and FeSn, at 1.7 and 2.6 times the measured."}, "notes": ["BoltzTraP2 interpolated the bands from 2769 irreducible k-points. The sums over the Fermi surface are at 300 K, without spin–orbit coupling. The plasma frequency is Drude's, unscreened. All electrons are taken to have one mean free path λ, which isn't calculated. Correlations that make electrons heavier are left out.", "These figures depend on the U, and this method can leave a real Mott insulator metallic.", "These are the figures of the magnetic order that is given, and can change much with that order.", "The remaining notes are on the crystal's structure and ground state.", "r²SCAN+U can choose the wrong magnetic order, or give one to a crystal that really has none.", "With a U, an order of the d orbitals can distort a crystal far more than it really does."], "caution": "The crystal's structure or ground state is in some doubt; see the notes after the results.", "structure": {"cell": {"a": 5.717, "b": 3.081, "c": 6.745, "beta": 108.87}, "sites": [["V", "2a", 0, 0, 0], ["O", "4i", 0.3922, 0, 0.1564], ["Te", "2d", 0, 0.5, 0.5]], "relaxed_in": "r²SCAN+U (U = 1 eV on V)", "starting_structure": "a calculated one from the Alexandria database"}, "values": {"plasma_frequency_eV": 5.64, "rms_fermi_velocity_1e5_m_per_s": 7.61, "resistivity_times_mean_free_path_1e-16_ohm_m2": 14.1, "lowest_plasma_frequency_eV": 1.46, "highest_plasma_frequency_eV": 7.12, "resistivity_times_mean_free_path_along_best_axis_1e-16_ohm_m2": 9.7, "resistivity_times_mean_free_path_along_worst_axis_1e-16_ohm_m2": 79.8, "spin_polarisation_of_current_percent": -27}, "ground_state": {"method": "r²SCAN+U", "program": "dft", "energy_above_hull_meV_per_atom": 334, "magnetic_order": "ferromagnetic", "kind_of_order_is_decided_in_this_method": false}, "notes_on_the_results": {"notes": ["The plasma frequency is 7.12 eV along b, 6.53 along a and 1.46 normal to the ab plane, with a root mean square of 5.64.", "The resistivity times λ is 9.70 × 10⁻¹⁶ Ω m² along b, 10.4 at 2° from a and 79.8 at 2° from the normal to the ab plane, with a harmonic mean of 14.1.", "The mean plasma frequency is 3.40 eV for the majority spin and 4.50 eV for the minority spin, which add in squares. In these sums the two spins have 0.22 and 0.08 states per eV and atom, with root-mean-square velocities of 5.33 and 11.9 × 10⁵ m/s. With one relaxation time, the current's spin polarisation is 27%, in favour of the minority spin.", "The remaining notes are on the crystal's structure and ground state.", "The crystal's relaxation began in space group R-3m with 4 atoms in the primitive cell, and didn't keep that symmetry.", "The magnetic order is undecided, since the lowest states are too close to rank with confidence.", "The crystal comes out as a metal with its U, which suits insulators: a U favours moments, and an order of charges or orbitals that would open a gap can be missed."]}, "run_times": {"this_property": ["r²SCAN+U single point with band energies, 6 runs (4 atoms, 4,608 k-points, spin-polarised): from 26 s (bands at 424 k-points) to 38 s (bands at 1,385 k-points) on 16 vCPUs (AMD EPYC), summing to 3.0 min.", "BoltzTraP2, band interpolation and Boltzmann transport, 3 runs (4 atoms, 5 bands): from 17 s (424 irreducible k-points) to 62 s (2,769 irreducible k-points) on 4 vCPUs (AMD EPYC), summing to 1.7 min.", "Together these used 55 vCPU-minutes."]}}